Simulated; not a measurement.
{"formula": "PbS", "space_group": "Fm-3m", "property": "the band gap in LAK, TASK, mTASK or HLE17, semilocal stand-ins for a hybrid", "method": {"name": "a meta-GGA made for gaps, starting from the crystal as relaxed in r²SCAN+rVV10", "program": "VASP 6.6.1", "settings": {"functional": "HLE17"}, "run_in": "HLE17", "in_general": "Each meta-GGA is self-consistent on the ground state's structure and magnetic order, without spin–orbit coupling. In our tests against measured gaps, mean errors for s–p semiconductors and wide-gap insulators were: TASK +0.1 and −0.5 eV, mTASK +0.4 and +0.5, LAK −0.2 and −2.4, HLE17 −0.3 and −1.7, and r²SCAN −0.6 and −2.5. All were low for oxides with empty d shells, and TASK averaged −0.7 in oxides and fluorides. VASP gives the levels, and our own scripts find the band edges. Any check in GPAW calls Libxc through a wrapper of our own for LAK and HLE17, and makes some of its PAW files afresh.", "caveats": ["HLE17's authors scaled its exchange and correlation empirically, partly to match semiconductors' measured band gaps, and this crystal may have been among those used."]}, "structure": {"cell": {"a": 5.941}, "sites": [["Pb", "4a", 0, 0, 0], ["S", "4b", 0.5, 0.5, 0.5]], "relaxed_in": "r²SCAN+rVV10", "starting_structure": "a measured one from the Crystallography Open Database"}, "values": {"band_gap_in_HLE17_in_eV": 1.23, "excess_of_the_least_direct_gap_over_the_band_gap_in_HLE17_in_eV": 0}, "notes_on_the_results": {"notes": ["Band gap in HLE17, by VASP, on the structure that r²SCAN+rVV10 gave: 1.23 eV, direct, at L.", "Band gap in r²SCAN+rVV10 itself, by our DFT code in the ground state: 0.59 eV, direct, at L."]}, "run_times": {"this_calculation": ["VASP, HLE17 ground state and band-edge search (2 atoms, 7×7×7 k-mesh): 37 s on 16 vCPUs (AMD EPYC)."]}}